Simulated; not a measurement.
{"formula": "Li2MnV(PO4)2", "space_group": "P2_1/m", "property": "magnetic ground state among collinear orders", "method": {"name": "r²SCAN+U (U = 1.7 eV on Mn and 1 eV on V)", "program": "dft", "known_error": "On oxides and halides with a U in our tests, it told rightly whether a magnet has a net moment or is an antiferromagnet in 158 of 184, missed measured ordered moments by 0.3 μB on average, and gave an order to 10 of 11 that really have none. Its competing phases and elements may have used any of our builds. Put on one zero, their energies agreed within 0.13 meV per atom in nine of ten, but about one magnetic run in fifty ended in another state."}, "notes": ["The moments are spins alone, and a site's is that within a sphere whose radius is about 0.4 of its atom's shortest bond.", "In our tests on oxides, the gap in r²SCAN with a U missed measured ones by 0.5 eV on average, and was about as often too wide as too narrow."], "caution": "Some of these results are doubtful; see the notes after them.", "values": {"magnetic_order": "antiferromagnetic", "kind_of_order_is_decided_in_this_method": true, "net_moment_μB_per_formula_unit": 0.0, "site_moments_μB": {"Mn": [4.24, -4.24], "V": [2.28, -2.28]}, "list_of_orders": [{"order": "the ground state's order (spins opposed in all of the Mn–V pairs at 3.87 Å, all at 3.89 Å, all of the Mn–Mn pairs at 5.54 Å and all of the V–V pairs at 5.55 Å)", "energy_meV_per_magnetic_atom": -12.9}, {"order": "spins opposed in all of the Mn–V pairs at 3.87 Å, all at 3.89 Å, all of the Mn–Mn pairs at 5.54 Å and none of the V–V pairs at 5.55 Å", "energy_meV_per_magnetic_atom": -12.9}, {"order": "spins opposed in all of the Mn–V pairs at 3.87 Å, all at 3.89 Å, none of the Mn–Mn pairs at 5.54 Å and all of the V–V pairs at 5.55 Å", "energy_meV_per_magnetic_atom": -12.0}, {"order": "Mn opposed to V (spins opposed in all of the Mn–V pairs at 3.87 Å, all at 3.89 Å, none of the Mn–Mn pairs at 5.54 Å and none of the V–V pairs at 5.55 Å)", "energy_meV_per_magnetic_atom": -11.9}, {"order": "parallel spins", "energy_meV_per_magnetic_atom": 0}]}, "structure": {"cell": {"a": 4.714, "b": 6.06, "c": 10.395, "beta": 90.08}, "sites": [["Li", "2a", 0, 0, 0], ["Li", "2d", 0.5, 0, 0.5], ["Mn", "2e", 0.0262, 0.25, 0.723], ["V", "2e", 0.4774, 0.25, 0.2235], ["P", "2e", 0.5895, 0.25, 0.9118], ["P", "2e", 0.9095, 0.25, 0.4074], ["O", "2e", 0.2326, 0.25, 0.4034], ["O", "2e", 0.2666, 0.25, 0.9067], ["O", "2e", 0.7123, 0.25, 0.0494], ["O", "2e", 0.7896, 0.25, 0.5451], ["O", "4f", 0.2269, 0.548, 0.6622], ["O", "4f", 0.2765, 0.5474, 0.1578]], "relaxed_in": "r²SCAN+U (U = 1.7 eV on Mn and 1 eV on V)", "starting_structure": "a calculated one from the Materials Project"}, "ground_state": {"method": "r²SCAN+U", "program": "dft", "energy_above_hull_meV_per_atom": 7}, "notes_on_the_results": {"notes": ["By their coarse meshes of k-points, the list's energies can be several meV off.", "Spins are opposed in all of the Mn–V pairs at 3.87 Å and in all at 3.89 Å. The spins form alternating (010) layers, 3.0 Å apart.", "This is the lowest state found from 26 collinear starts. The list's distances and energies, per Mn or V atom, are from rougher runs with fewer k-points, on the structure relaxed from parallel spins. With the full k-points, and relaxed only where that promised a gain, this state lies 12.9 meV per Mn or V atom below parallel spins. Relaxing this order promised next to no gain, so its structure is the one to which the parallel start relaxed. The list leaves out further states, from −9.2 up."]}}